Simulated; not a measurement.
{"formula": "Y5Au2Si2", "space_group": "Cmce", "property": "orbital make-up of the electronic states", "method": {"name": "r²SCAN, with Löwdin's projections of the states", "program": "our DFT code", "known_error": "In our tests on 61 crystals, our DFT code and VASP agreed within 0.05 eV on a centre and 1 point on a share nine times in ten, but another choice of orbitals often changes a share by 10 to 60% of itself, and typically moves a centre by 0.1 eV, or by 0.3 for an early metal's d and 0.7 for a metal's p."}, "notes": ["Our DFT code projects the states on free atoms' orbitals, made orthogonal by Löwdin's method, and our own script averages over energy, so counts and shares are approximate.", "A shell's centre is the mean energy of the middle 80% of its filled states, over all its element's atoms, and its marks are the means around their 10% and 90% points. Its count includes its share of the bonds, so a formally empty shell has one too.", "Energies are from the Fermi level, and states are counted down to −12 eV, or −17 for Y 4d and Si 3p. A shell may have gaps between its marks, so its centre is a mean and needn't be a level. Weight in a distant band can pull a mark far out, and the centre too.", "Densities of states are of both spins, and are converged to about 5%, except beside narrow peaks and in dips. Those at the Fermi level are averaged over about 0.1 eV, so beside a steep edge they take in its tail.", "The rest of the states lies in shells that aren't named, such as most elements' outer s, or in no orbital, as between the atoms. Most metals' empty p shells aren't projected on, so their neighbours' counts and shares take in part of that weight.", "The d shell of Y is wide enough to take in part of the neighbours' states, so its weight in the filled states and at the Fermi level can be too high.", "These states are calculated without spin–orbit coupling, which would split Au 5d."], "values": {"filled_shells": {"Y 4d": {"electrons_per_atom": 2.1, "centre_eV": -2.05, "lower_mark_eV": -5.6, "upper_mark_eV": -0.2}, "Au 5d": {"electrons_per_atom": 9.5, "centre_eV": -5.01, "lower_mark_eV": -5.3, "upper_mark_eV": -4.6}, "Si 3p": {"electrons_per_atom": 3.2, "centre_eV": -2.39, "lower_mark_eV": -4.6, "upper_mark_eV": -0.9}}, "states_at_the_fermi_level_per_eV_per_atom": 0.71, "mean_states_per_eV_per_atom_in_ranges_from_the_fermi_level": {"−1.5 to 0 eV": 0.6, "−0.3 to 0 eV": 0.9, "0 to 0.3 eV": 0.66, "0 to 1.5 eV": 0.7}, "shares_at_the_fermi_level_percent": {"Y 4d": 70, "Si 3p": 10, "Au 5d": 2, "the rest": 19}, "states_at_the_fermi_level_per_eV_per_atom_of_its_element": {"Y 4d": 0.89, "Au 5d": 0.062, "Si 3p": 0.31}}, "structure": {"cell": {"a": 15.439, "b": 7.502, "c": 7.511}, "sites": [["Y", "4a", 0, 0, 0], ["Y", "16g", 0.1354, 0.1789, 0.3287], ["Au", "8d", 0.2066, 0, 0], ["Si", "8f", 0, 0.1186, 0.6201]], "relaxed_in": "r²SCAN", "starting_structure": "a calculated one from the Alexandria database"}, "ground_state": {"method": "r²SCAN", "program": "our DFT code", "energy_above_hull_meV_per_atom": 34, "magnetic_order": "none"}, "notes_on_the_results": {"notes": ["Within 1.5 eV of the Fermi level the density of states, per eV and atom and averaged over about 0.1 eV, is highest (0.95) at −0.20 eV. Within 1.5 eV of the Fermi level it is lowest (0.33) at −1.20 eV."]}, "run_times": {"this_property": ["Our DFT code, r²SCAN single point with density of states (18 atoms, 180 k-points, 900-point k-mesh for the density of states): 55 s on 16 vCPUs (AMD EPYC)."]}}